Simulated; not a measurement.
{"formula": "Mn2Pd3Al", "space_group": "P2/m", "property": "Bader charges", "method": {"name": "r²SCAN, with Bader's analysis of the density", "program": "our DFT code", "known_error": "In our tests on over 100 crystals, our DFT code's and VASP's mean charges of an element differed by 0.01 e in the median, and by about 0.3 e at most, in perchlorates, where our DFT code's match a calculation with all the electrons."}, "notes": ["A Bader charge is not an oxidation state: in a salt it's usually smaller, and in an alloy it also counts how the atoms share the space.", "Our own script averages the atoms' charges, and gives any maximum of the density on a bond between two like atoms of a non-metal or metalloid to those atoms.", "Electrons between the atoms, as in an electride, count as an atom's unless the density has a maximum there.", "The remaining notes are on the crystal's structure and ground state.", "r²SCAN can give a metal moments that are too large, or that the real one lacks, and can choose the wrong order.", "r²SCAN's large moments on Mn made several metals' volumes over 5% too large in our tests."], "values": {"mean_charges_e": {"Mn": 0.79, "Pd": -1.1, "Al": 1.74}, "mean_basin_volumes_Å3": {"Mn": 11.4, "Pd": 19.2, "Al": 7.0}}, "structure": {"cell": {"a": 4.537, "b": 2.869, "c": 6.788, "beta": 98.52}, "sites": [["Mn", "2m", 0.1551, 0, 0.3424], ["Pd", "1b", 0, 0.5, 0], ["Pd", "2n", 0.3559, 0.5, 0.6802], ["Al", "1d", 0.5, 0, 0]], "relaxed_in": "r²SCAN", "starting_structure": "a calculated one from the Alexandria database"}, "ground_state": {"method": "r²SCAN", "program": "our DFT code", "energy_above_hull_meV_per_atom": 16, "magnetic_order": "antiferromagnetic"}, "notes_on_the_results": {"notes": ["The remaining notes are on the crystal's structure and ground state.", "The crystal's relaxation began in space group Cmmm with 6 atoms in the primitive cell, and didn't keep that symmetry."]}, "run_times": {"this_property": ["Our DFT code, r²SCAN single point with Bader charges (12 atoms, 486 k-points, spin-polarised): 32 s on 16 vCPUs (Intel Xeon)."]}}